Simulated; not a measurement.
{"formula": "AgH2F3", "space_group": "C2/c", "property": "spin–orbit splittings at the band edges", "method": {"name": "r²SCAN with spin–orbit coupling", "program": "dft", "known_error": "In our tests on 11 semiconductors with no atom heavier than tellurium, r²SCAN's split-off energies were typically 5% under the measured ones (in Carrier and Wei, arXiv:cond-mat/0403409), while its gaps are usually too narrow, and its spin splittings have had only one test against measurement (Sakano et al., arXiv:1205.3005)."}, "notes": ["The bands, and so the gap, were made self-consistent with spin–orbit coupling, with no atom moved.", "The crystal has an inversion, which with time reversal keeps every level twofold, so no band's spins are split.", "Coordinates of k are in the reciprocal axes of the conventional cell.", "The remaining notes are on the crystal's structure and ground state.", "r²SCAN puts Cu's and Ag's filled d levels too high, so such a compound's gap is typically 1 to 2 eV too narrow, and can close."], "caution": "The crystal's structure or ground state is in some doubt; see the notes after the results.", "values": {"r²SCAN_gap_without_the_coupling_eV": 2.74, "r²SCAN_gap_with_the_coupling_eV": 2.61, "valence_top_at": "zone-boundary point k = (1, 0, 0)", "conduction_bottom_at": "Γ", "valence_spin_splitting_meV": 0, "valence_spin_splitting_coefficient_α_eV_Å": 0, "conduction_spin_splitting_meV": 0, "conduction_spin_splitting_coefficient_α_eV_Å": 0}, "structure": {"cell": {"a": 8.124, "b": 5.991, "c": 5.574, "beta": 115.6}, "sites": [["Ag", "4e", 0, 0.1251, 0.25], ["H", "8f", 0.1335, 0.423, 0.8011], ["F", "4e", 0, 0.7198, 0.25], ["F", "8f", 0.2202, 0.4473, 0.3233]], "relaxed_in": "r²SCAN", "starting_structure": "a calculated one from the Alexandria database"}, "ground_state": {"method": "r²SCAN", "program": "dft", "energy_above_hull_meV_per_atom": 15, "magnetic_order": "none"}, "notes_on_the_results": {"notes": ["Without the coupling, neither edge is a threefold level that lies clear of the other bands, so no split-off energy is given.", "The remaining notes are on the crystal's structure and ground state.", "The crystal's relaxation moved far from the starting structure."]}, "run_times": {"this_property": ["r²SCAN+SOC single point with band energies (12 atoms, 80 k-points, with a search for the band edges over many further k-points): 11 s on 16 vCPUs (Intel Xeon)."]}}